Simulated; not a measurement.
{"formula": "MgRhAg", "space_group": "P3m1", "property": "relaxed structure and formation energy", "method": {"name": "r²SCAN", "program": "dft", "known_error": "On alloys and other crystals with few anions or none in our tests, it missed measured formation enthalpies by 0.05 eV per atom and volumes by 1.5% on average. Its competing phases and elements may have used any of our builds. Put on one zero, their energies agreed within 0.13 meV per atom in nine of ten, but about one magnetic run in fifty ended in another state."}, "notes": ["A learned potential took the relaxation's first steps, and DFT finished it. No distortion of lower symmetry was looked for, except any that an order of spins or orbitals brings, so the crystal may be unstable against one.", "The hull is built from a list of measured and predicted phases of these elements, in the same method. Most of those were relaxed by a learned potential and then loosely by DFT, which in a few left the potential's cell as it was.", "In our tests the cohesive energies of 22 transition metals missed by 0.4 eV per atom on average, and a compound carries its elements' errors in proportion.", "The states at the Fermi level are averaged over about 0.1 eV.", "A label such as Mg1 counts that element's sites, in the structure's order.", "The formation energy is relative to hcp Mg, fcc Rh and fcc Ag.", "Our list of phases has no other structure of this formula, so none was compared."], "values": {"formation_energy_eV_per_atom": -0.2, "energy_above_hull_meV_per_atom": 111, "cohesive_energy_eV_per_atom": 3.54, "band_gap_eV": 0.0, "states_at_fermi_level_per_eV_per_atom": 0.44, "unenhanced_sommerfeld_coefficient_mJ_per_K2_per_mol_of_atoms": 1.03, "density_g_per_cm3": 8.29, "volume_Å3_per_atom": 15.7, "magnetic_order": "none", "dimensions_of_bonding": 3, "is_polar": true, "nearest_neighbours_Å": {"Mg–Rh": 2.67, "Mg–Ag": 2.73, "Rh–Ag": 2.73}, "neighbours": {"Mg1": "5 Rh (1 at 2.67, 3 at 2.71 and 1 at 2.83 Å), 6 Ag (3 at 2.73 and 3 at 3.20 Å) and 3 Mg at 3.16 Å", "Mg2": "6 Rh (3 at 2.70 and 3 at 2.75 Å), 5 Ag (2 at 2.75 and 3 at 3.11 Å) and 3 Mg at 3.16 Å", "Rh1": "5 Mg (1 at 2.67, 3 at 2.70 and 1 at 2.83 Å), 6 Ag (3 at 2.73 and 3 at 3.20 Å) and 3 Rh at 3.15 Å", "Rh2": "6 Mg (3 at 2.71 and 3 at 2.75 Å), 5 Ag (1 at 2.74, 1 at 2.76 and 3 at 3.12 Å) and 3 Rh at 3.15 Å", "Ag1": "5 Mg (3 at 2.73 and 2 at 2.75 Å), 3 Ag at 2.75 Å and 6 Rh (3 at 3.12 and 3 at 3.20 Å)", "Ag2": "5 Rh (3 at 2.73, 1 at 2.74 and 1 at 2.76 Å), 3 Ag at 2.75 Å and 6 Mg (3 at 3.11 and 3 at 3.20 Å)"}, "lowest_mixture_of_other_formulas": [{"formula": "MgRh", "space_group": "Pm-3m", "share_of_atoms": 0.667, "formation_energy_eV_per_atom": -0.467, "structure_is_from": "the Materials Project"}, {"formula": "Ag", "share_of_atoms": 0.333}], "energy_above_that_mixture_meV_per_atom": 111}, "structure": {"cell": {"a": 4.445, "c": 5.506}, "sites": [["Mg", "1a", 0, 0, 0], ["Mg", "1b", "1/3", "2/3", 0.3335], ["Rh", "1a", 0, 0, 0.4857], ["Rh", "1c", "2/3", "1/3", 0.1554], ["Ag", "1b", "1/3", "2/3", 0.8335], ["Ag", "1c", "2/3", "1/3", 0.6538]], "relaxed_in": "r²SCAN", "before_relaxation": {"source": "a calculated one from the Alexandria database", "space_group": "P3m1", "cell": {"a": 4.487, "c": 5.564}, "sites": [["Mg", "1a", 0, 0, 0], ["Mg", "1b", "1/3", "2/3", 0.342], ["Rh", "1a", 0, 0, 0.4843], ["Rh", "1c", "2/3", "1/3", 0.1658], ["Ag", "1b", "1/3", "2/3", 0.8425], ["Ag", "1c", "2/3", "1/3", 0.662]]}}, "notes_on_the_results": {"notes": ["No lower state came from starting with parallel or opposed spins."]}, "run_times": {"relaxation_and_ground_state": ["The learned potential PET-MAD, first guess at the structure, which DFT may not use (6 atoms): 12 s on 4 vCPUs (AMD EPYC).", "r²SCAN single point, 11 runs: from 6 s (6 atoms, 448 k-points, light settings) to 25 s (12 atoms, 243 k-points, spin-polarised, light settings) on 4 vCPUs (Intel Xeon), summing to 2.2 min.", "r²SCAN single point, 2 runs (12 atoms, spin-polarised, light settings): 28 s (256 k-points) and 32 s (224 k-points) on 16 vCPUs (Intel Xeon).", "r²SCAN relaxation (6 atoms, 525 k-points, 5 steps): 11 s on 4 vCPUs (Intel Xeon).", "r²SCAN single point with band energies (6 atoms, 525 k-points, bands at 231 k-points): 24 s on 4 vCPUs (Intel Xeon).", "Together these used 28 vCPU-minutes."]}}